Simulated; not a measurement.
{"title": "HCl splitting its H–Cl bond, from starts over SnCl₂ and O, on bare rutile SnO₂(110) (after 2 HCl)", "sort": "a cation's further halogenation", "process": "chemical etching, by neutral molecules or atoms in a vacuum, with no ions, light or solvent", "equation": "*SnCl₂ + HCl(g) → *SnCl₂–Cl + H (on 1 O)", "notation": "A star marks an atom that is bound to the rest of the solid, a dot a dangling bond, and (g) one molecule or atom in the gas. A cation is written with every halogen that touches it, shared ones included, and without its other anions, so that isn't its valence.", "surface": "bare rutile SnO₂(110). The surface had already been through *Sn + *O + HCl(g) → *Sn–Cl + *O–H. Then came *SnCl + *O + HCl(g) → *SnCl–Cl + *O–H. Each earlier step gave the lowest such product that a search found, whatever its barrier. A freer search of one of those steps ended with another bond broken, and the search for this step didn't start from that form, whatever its energy.", "molecules": ["HCl, hydrogen chloride"], "series": [{"series": "A molecule parts over two of the surface's atoms (the etchant: HCl; the proton's relay: none; the earlier steps: 2 × HCl on one cation; the atoms to which its halves are drawn: a cation and O)", "what_changes": "the surface and its site", "here": "bare rutile SnO₂(110); Sn and O"}, {"series": "A molecule parts over two of the surface's atoms (the etchant: HCl; the proton's relay: none; the surface: bare rutile SnO₂(110); the atoms to which its halves are drawn: Sn and O; the earlier steps' gas: HCl)", "what_changes": "the number of earlier steps on that atom", "here": "2"}, {"series": "A molecule parts over two of the surface's atoms (the etchant: HX; the proton's relay: none; the surface: bare rutile SnO₂(110); the earlier steps: 2 × HX on one Sn; the atoms to which its halves are drawn: Sn and O)", "what_changes": "the halogen X", "here": "Cl"}], "method": {"slab": "The slab was cut from the bulk crystal, with 4 trilayers, of which the lowest 2 are held. Its back is bare and relaxed. For this record DFT relaxed all but the 72 held atoms of the slab's 148 (Sn₄₈H₂O₉₆Cl₂), in a periodic cell of 11.71 by 11.71 Å at 70° (1.29 nm²) that is 30 Å high. The cell's sides and the held atoms' places were set beforehand, with our DFT code, another plane-wave PAW code.", "dft": "Plane-wave PAW DFT in VASP 6.6.1, with a cutoff of 500 eV, the Γ point alone, Gaussian smearing of 0.01 eV and a dipole correction. Each gas is one molecule in a box, at the same cutoff. The PAW datasets are VASP's Cl_h, H_GW, O_GW_new and Sn_d, whose projectors are applied in real space on slabs. Structures were converged on r²SCAN+rVV10's own forces, to 0.03 eV/Å unless a doubt says otherwise, by our optimiser, in which a learned potential only chooses the next point. Each energy is then a single point from a fresh start, with its total moment held at a whole number. Where a closed shell on a slab had orbitals that polarise easily, or a narrow gap, a start with opposed moments was tried too, and a triplet if that won, if the gap was narrow or, in r²SCAN+rVV10, if one atom had filled and empty levels close together. A molecule with a small gap was tried at other total moments. Other methods began from r²SCAN+rVV10's moments, and on a slab kept an open shell's total. The lowest state is given, and that search can miss a lower one. The values in HSE06-D3(BJ), rev-vdW-DF2 and RPBE are such single points on r²SCAN+rVV10's structures, and not those methods' own minima or saddles. RPBE has no dispersion term, so can put a state that dispersion binds, as it does a large adsorbed molecule, far too high. Short launches in RPBE start each run, seed its spins, and print the charges of r²SCAN+rVV10's orbitals, which they then hold still. Their energies and forces, of which VASP can warn, aren't used. HSE06's exact exchange is on VASP's coarser grid (PRECFOCK = Fast), which by an estimate puts about 1% of such cases off by 0.02 to 0.05 eV, or over 10% of a small value.", "search": "Paths were searched with the potential PET-MAD (PET-MAD-S 1.6, learned from r²SCAN without spin), with D3(BJ) added. From 6 choices of reacting atoms it relaxed 112 poses with the bonds half made, tried to climb from 18 of them to saddles, and drove the bonds from 10 other starts, and found 12 paths, repeats included. The choices were of these sorts: over two bonded atoms; over two atoms that aren't bonded. One of the lowest paths was then tried in DFT. A lower path, or another reaction altogether, may exist. Any barrier between the gas and the path's start wasn't searched for in DFT. Beside those counts, a second search from 33 new starts, with another learned potential, offered DFT one further path.", "zero_point_terms": "They are harmonic, from the vibrations of 10 atoms at and around the reacting bonds, with all the others held. DFT's are from central differences of 0.03 Å, which soften the turning of an X–H, so that a free H₂'s or HF's reads up to about 200i cm⁻¹. "}, "known_errors": ["This sort of step hasn't been checked against measurements. Where 17 saddles from the same search were set against experiments, mostly for small molecules on silicon and metals, r²SCAN+rVV10's energy from the gas was off by 0.38 eV on average (70% of their mean size), and too low in 16. These checks, and any counts of repeated searches, are from calculations in our DFT code, another code. The quickest 26 of 28 steps that were searched afresh in both codes had the same sort of outcome, though in one a search found only a part of the path. Their r²SCAN+rVV10 barriers and other energies differed by a mean 0.018 eV (under 2%), and by at most 0.05 eV but for two reaction energies (0.13 and 0.28 eV), whose searches probably found different products. The other 2 weren't compared.", "In a random 44 steps with a whole barrier, a harder search from another seed moved that by a mean 0.04 eV (3%), and lowered no highest saddle by over 0.05 eV, but in two it found only a barrier 0.3 or 0.5 eV (5 or 48%) higher. Of eight with a partial or stray path, it lowered one by 1.05 eV (75% of those barriers' mean). Of 11 with no barrier, it gave a saddle in one. ", "Energies are electronic ones, extrapolated to no smearing, with no zero-point, thermal or entropy terms and no spin–orbit coupling. They hold for this slab and coverage, and the slab's size wasn't varied for this case.", "A surface that earlier steps prepared may not be in its lowest form. "], "doubts": ["Binding on this face changes with the number of layers. On the bare slab, split water is bound about 0.1 eV (6%) more weakly than with five or six.", "Some of these results are doubtful; see the notes after them."], "reacting_bonds": {"mechanism_searched": "The molecule's Cl goes to Sn. Its H is drawn towards O, but may end elsewhere.", "site_and_mechanism": "over two bonded atoms", "bonds_to_form": ["Sn115–Cl149"], "bonds_to_break": ["Cl149–H150"], "pairs_that_the_search_drew_together": ["O138–H150"], "bonds_free_to_break_or_stay": ["Sn115–O138"]}, "outcome": "No barrier was found along this path. DFT followed it downhill to the reacted state. It starts 0.22 eV below the reactants apart, with the gas's nearest atom 2.5 Å from one of the surface's. The gas can also stay whole, as the adsorbed complex, and the barrier from that is unknown. The reacting atom loses a halogen on the way, so the path doesn't end in the named product.", "values": [{"quantity": "barrier from the path's start to its end", "definition": "No saddle was found, in r²SCAN+rVV10. The other methods didn't test that.", "eV": {"r²SCAN+rVV10": 0.0}}, {"quantity": "adsorption energy", "definition": "The energy of the adsorbed complex less that of the reactants apart. It's negative where the gas binds, before it reacts. Only places near the reacting sites were searched.", "eV": {"r²SCAN+rVV10": -0.33, "HSE06-D3(BJ)": -0.3, "rev-vdW-DF2": -0.21, "RPBE": -0.16}, "agreement": "The slab's 3 methods with dispersion agree on the sign, and span 0.12 eV, or 36% of r²SCAN+rVV10's value. RPBE, without dispersion, has the same sign as r²SCAN+rVV10.", "zero_point_term_to_add_eV": {"r²SCAN+rVV10": 0.04}}, {"quantity": "reaction energy, with further reactions", "definition": "The energy of the path's end less that of the reactants apart. It's negative where the step releases energy. The product is the minimum in which this path ends, and may not be the lowest. It isn't that of the equation as written, since other bonds have changed too (in the path's end, Sn115–Cl147 parted).", "eV": {"r²SCAN+rVV10": -2.18, "HSE06-D3(BJ)": -2.2, "rev-vdW-DF2": -1.91, "RPBE": -1.76}, "agreement": "The slab's 3 methods with dispersion agree on the sign, and span 0.29 eV, or 13% of r²SCAN+rVV10's value. RPBE, without dispersion, has the same sign as r²SCAN+rVV10.", "zero_point_term_to_add_eV": {"r²SCAN+rVV10": 0.14}}], "states": {"about": "All of these are r²SCAN+rVV10's, unless a key names another method. An atom's number is its place in the cell, and a bonded neighbour is any atom within about 1.3 times the sum of the covalent radii, which at a saddle can be a mere contact. Energies count from the surface before the step, with any arriving gas far away. Stiff vibrations are the harmonic ones above 1300 cm⁻¹, of the atoms around the reacting bonds alone. A slab's gap and edges are those of the whole thin slab at its k-points, surface states and underside included, so they aren't the material's own. Where a molecule has no bound empty level, its LUMO is a state of its box. The dipole is the whole cell's, and is positive where its positive end is on top. Bader's charges are from VASP's smooth valence density, in basins that critic2 found, and in tests lay up to 0.23 e from those of our DFT code (about 6% of Si's, and 10% of H's). ", "in_order": [{"state": "the surface before the step", "is": "a minimum", "lengths_Å": {"Sn115–O138": 2.02}, "bonded_neighbours_Å": {"Sn115": "O138 2.02, O142 2.07, O132 2.13, O127 2.22, Cl145 2.32, Cl147 2.88", "O138": "Sn120 2.01, Sn115 2.02"}, "bader_charges_e": {"Sn115": 2.32, "O138": -1.13}, "gap_eV": {"r²SCAN+rVV10": 1.16, "HSE06-D3(BJ)": 2.15}, "band_edges_from_the_vacuum_eV": {"r²SCAN+rVV10": {"highest_filled": -7.48, "lowest_empty": -6.32}, "HSE06-D3(BJ)": {"highest_filled": -8.31, "lowest_empty": -6.16}}, "dipole_e_Å": 0.01, "angles_deg": {"Sn115–O138–Sn120": 103}}, {"state": "the arriving gas", "is": "a molecule of HCl", "lengths_Å": {"Cl149–H150": 1.28}, "stiff_vibrations_per_cm": [2979], "bonded_neighbours_Å": {"Cl149": "H150 1.28", "H150": "Cl149 1.28"}, "bader_charges_e": {"Cl149": -0.3, "H150": 0.3}, "homo_lumo_gap_eV": {"r²SCAN+rVV10": 7.79, "HSE06-D3(BJ)": 8.3}}, {"state": "the adsorbed complex", "is": "a minimum off the path, the lowest that was found with the gas whole, which may lie at another site", "energy_eV": -0.33, "lengths_Å": {"Cl149–H150": 1.29, "Cl149–Sn115": 2.78, "H150–Sn115": 3.1}, "stiff_vibrations_per_cm": [2869], "bonded_neighbours_Å": {"Sn115": "O138 1.96, O142 2.13, O132 2.16, O141 2.19, Cl145 2.35, Cl149 2.78", "Cl149": "H150 1.29, Sn115 2.78", "H150": "Cl149 1.29"}, "bader_charges_e": {"Sn115": 2.31, "Cl149": -0.27, "H150": 0.34, "sum over the atoms from the gas": 0.08}, "gap_eV": {"r²SCAN+rVV10": 1.12, "HSE06-D3(BJ)": 2.12}, "dipole_e_Å": 0.59, "other_bonds_since_the_reactants": "Sn115–O141 formed, and Sn115–O127 parted"}, {"state": "the path's start", "is": "no minimum, but the point from which DFT's free relaxation began, as the potential's search placed it", "energy_eV": -0.22, "lengths_Å": {"Sn115–Cl149": 4.07, "Cl149–H150": 1.28, "O138–H150": 2.46, "Sn115–O138": 2.03}}, {"state": "the path's end", "is": "a minimum", "energy_eV": -2.18, "lengths_Å": {"Sn115–Cl149": 2.32, "Cl149–H150": 3.31, "O138–H150": 0.97, "Sn115–O138": 2.13}, "stiff_vibrations_per_cm": [3771], "bonded_neighbours_Å": {"Sn115": "O138 2.13, O142 2.13, O132 2.20, O141 2.26, Cl149 2.32, Cl145 2.34", "O138": "H150 0.97, Sn120 2.13, Sn115 2.13", "Cl149": "Sn115 2.32", "H150": "O138 0.97"}, "bader_charges_e": {"Sn115": 2.33, "O138": -1.29, "Cl149": -0.54, "H150": 0.66, "sum over the atoms from the gas": 0.12}, "gap_eV": {"r²SCAN+rVV10": 1.13, "HSE06-D3(BJ)": 2.13}, "dipole_e_Å": -0.04, "other_bonds_since_the_reactants": "Sn115–O141 formed, and Sn115–O127 and Sn115–Cl147 parted"}]}, "structures": {"about": "Positions in Å of the reacting groups and the atoms that hold them, with the vacuum along +z. The minima and saddles are r²SCAN+rVV10's. The slab is periodic in its plane, so two bonded atoms may be printed a cell apart.", "the path's start": "Sn115 8.95 3.31 18.92; Sn120 7.11 1.09 17.59; O127 10.30 4.59 17.68; O132 7.81 3.05 17.14; O138 7.75 1.74 19.40; O141 5.33 3.63 18.83; O142 7.99 5.14 18.89; Cl145 10.55 3.17 20.58; Cl147 9.59 1.01 17.30; Cl149 7.54 2.96 22.73; H150 7.43 2.05 21.82", "the path's end": "Sn115 7.42 3.39 19.79; Sn120 7.04 0.97 17.52; O127 10.33 4.69 17.35; O132 7.57 2.93 17.64; O138 7.06 1.29 19.62; O141 5.38 3.69 18.87; O142 7.72 5.29 18.87; Cl145 9.65 3.15 20.46; Cl147 9.46 1.10 17.77; Cl149 6.43 3.77 21.86; H150 6.40 0.91 20.20"}, "notes_on_the_results": {"doubts": ["By the path's end, Sn115–Cl147 parted too. The search didn't ask for that, and the energies include it.", "On this path Sn115 moves by 1.8 Å and parts from O127 and Cl147, so the values include pulling it from its site. The molecule may split more easily in another way."]}, "run_times": ["search for the lowest product with the learned potential PET-MAD and D3(BJ), 4 runs (146 to 150 atoms): 284 to 677 s each on 16 vCPUs (AMD EPYC).", "r²SCAN+rVV10 relaxation in VASP, with the learned potential PET-MAD choosing the steps (144 atoms): 1,544 s on 16 vCPUs (AMD EPYC).", "r²SCAN+rVV10 single point in VASP, after a rough start in RPBE, 13 runs (144 to 150 atoms): 423 to 1,432 s each on 32 vCPUs (AMD EPYC, Intel Xeon).", "r²SCAN+rVV10 relaxation of a molecule in VASP, with the learned potential PET-MAD choosing the steps (2 atoms): 57 s on 8 vCPUs (AMD EPYC).", "r²SCAN+rVV10 single point of a molecule in VASP, after a rough start in RPBE (2 atoms): 91 s on 8 vCPUs (AMD EPYC).", "r²SCAN+rVV10 relaxation in VASP, with the learned potential PET-MAD choosing the steps, 10 runs (146 to 150 atoms): 644 to 5,925 s each on 32 vCPUs (AMD EPYC, Intel Xeon).", "relaxations with the learned potential PET-MAD and D3(BJ) (148 atoms): 378 s on 8 vCPUs (AMD EPYC).", "search for the step's paths with the learned potential PET-MAD and D3(BJ) (150 atoms): 3,452 s on 16 vCPUs (AMD EPYC).", "starts for a second search with the learned potential PET-MAD and D3(BJ) (150 atoms): 352 s on 8 vCPUs (AMD EPYC).", "searches for saddles and their ends with a learned potential, and not DFT (150 atoms): 56 s on one shared H100.", "single points on a second search's paths with the learned potential PET-MAD and D3(BJ) (150 atoms): 52 s on 4 vCPUs (AMD EPYC).", "r²SCAN+rVV10 search for saddles and their ends in VASP, with the learned potential PET-MAD choosing the steps (150 atoms): 6,048 s on 32 vCPUs (AMD EPYC).", "rev-vdW-DF2 single point of a molecule in VASP, after a rough start in RPBE (2 atoms): 48 s on 8 vCPUs (AMD EPYC).", "RPBE single point of a molecule in VASP, after a rough start in RPBE (2 atoms): 26 s on 8 vCPUs (AMD EPYC).", "HSE06-D3(BJ) single point of a molecule in VASP, after a rough start in RPBE (2 atoms): 37 s on 8 vCPUs (AMD EPYC).", "rev-vdW-DF2 single point in VASP, after a rough start in RPBE, 3 runs (148 to 150 atoms): 1,094 to 1,679 s each on 16 vCPUs (AMD EPYC, Intel Xeon).", "RPBE single point in VASP, after a rough start in RPBE, 3 runs (148 to 150 atoms): 645 to 1,396 s each on 16 vCPUs (AMD EPYC, Intel Xeon).", "HSE06-D3(BJ) single point in VASP, after a rough start in RPBE, 3 runs (148 to 150 atoms): 1,605 to 2,435 s each on 32 vCPUs (AMD EPYC).", "r²SCAN+rVV10 force constants by finite differences in VASP, 3 runs (148 to 150 atoms): 10,122 to 14,568 s each on 32 vCPUs (AMD EPYC).", "r²SCAN+rVV10 force constants by finite differences in VASP (2 atoms): 359 s on 8 vCPUs (AMD EPYC)."]}